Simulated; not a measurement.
{"formula": "Na2ReCl6", "space_group": "R-3", "property": "relaxed structure and formation energy", "method": {"name": "r²SCAN+rVV10", "program": "dft", "known_error": "On layered crystals in our tests, it missed measured formation enthalpies by 0.08 eV per atom and volumes by 1.9% on average. Its competing phases and elements may have used any of our builds. Put on one zero, their energies agreed within 0.13 meV per atom in nine of ten, but about one magnetic run in fifty ended in another state."}, "notes": ["The values with spin–orbit coupling rest on a further run, with no atom moved and the spins started along c. All the others leave it out.", "The hull is built from a list of measured and predicted phases of these elements, in the same method. Most of those were relaxed by a learned potential and then loosely by DFT, which in a few left the potential's cell as it was.", "In our tests the cohesive energies of 22 transition metals missed by 0.4 eV per atom on average, and a compound carries its elements' errors in proportion.", "The formation energy is relative to bcc Na, hcp Re and Cl₂ molecules.", "Its gap is called direct or indirect in the zone of the magnetic cell, which is twice as large as the crystal's primitive cell and folds its bands.", "Without a U, the gap in r²SCAN+rVV10 of a compound with moments on an open d shell can be several times too narrow.", "With spin–orbit coupling a gap in r²SCAN+rVV10 is usually too narrow, so it needn't be nearer the real one than the gap without.", "The magnetic orders were compared without spin–orbit coupling, which is strong on Re, and can change which is lowest.", "r²SCAN+rVV10 can choose the wrong magnetic order, or give one to a crystal that really has none."], "structure": {"cell": {"a": 6.692, "c": 16.717}, "sites": [["Na", "6c", 0, 0, 0.3121], ["Re", "3a", 0, 0, 0], ["Cl", "18f", -0.0361, 0.2695, 0.9183]], "relaxed_in": "r²SCAN+rVV10", "before_relaxation": {"source": "a calculated one, made by putting other elements into a structure from the Materials Project or the Crystallography Open Database and relaxing it with the learned potential PET-OMat", "space_group": "R-3", "cell": {"a": 6.919, "c": 19.167}, "sites": [["Na", "6c", 0, 0, 0.3337], ["Re", "3a", 0, 0, 0], ["Cl", "18f", 0.0006, 0.282, 0.9282]]}}, "values": {"formation_energy_eV_per_atom": -1.487, "energy_above_hull_meV_per_atom": 12, "cohesive_energy_eV_per_atom": 3.5, "band_gap_eV": 1.91, "gap_is_direct": false, "least_direct_gap_eV": 1.99, "density_g_per_cm3": 3.42, "volume_Å3_per_atom": 24.02, "magnetic_order": "antiferromagnetic", "kind_of_order_is_decided_in_this_method": true, "net_moment_μB_per_formula_unit": 0.0, "formation_energy_with_spin_orbit_eV_per_atom": -1.479, "band_gap_with_spin_orbit_eV": 1.73, "dimensions_of_bonding": 2, "is_polar": false, "nearest_neighbours_Å": {"Re–Cl": 2.37, "Na–Cl": 2.76}, "neighbours": {"Na": "6 Cl (3 at 2.76 and 3 at 2.82 Å) [NaCl₆ octahedron, angles 74 to 107°]", "Re": "6 Cl at 2.37 Å [ReCl₆ octahedron]", "Cl": "1 Re at 2.37 Å and 2 Na at 2.76 and 2.82 Å"}, "shortest_distances_of_other_pairs_Å": {"Na–Re": 3.88, "Na–Na": 3.93}, "lowest_mixture_of_other_formulas": [{"formula": "ReCl4", "space_group": "P2/c", "share_of_atoms": 0.556, "formation_energy_eV_per_atom": -0.897, "structure_is_from": "the Materials Project"}, {"formula": "NaCl", "space_group": "Fm-3m", "share_of_atoms": 0.444, "formation_energy_eV_per_atom": -2.147, "structure_is_from": "the Materials Project"}], "energy_above_that_mixture_meV_per_atom": -34}, "notes_on_the_results": {"notes": ["DFT reaches this structure both by itself and after a learned potential has taken the relaxation's first steps. No distortion of lower symmetry was looked for, except any that an order of spins or orbitals brings, so the crystal may be unstable against one.", "Through its 6 Cl, Na shares edges with 3 Na and 3 Re. Through its 6 Cl, Re shares edges with 6 Na.", "The strongest bonds, judged by their lengths, form layers, and the shortest contact between those is Cl–Cl at 3.61 Å.", "The crystal lies 12 meV per atom above another structure of this formula, one from Alexandria in space group P2_1/c. That structure has a formation energy of −1.499 eV per atom and 23.1 Å³ per atom, and is listed with 18 atoms in its primitive cell. On its own mesh of k-points, that structure's gap is 1.9 eV in r²SCAN+rVV10 (a full calculation may find another magnetic order, and a gap that differs by about 1 eV)."]}, "run_times": {"relaxation_and_ground_state": ["r²SCAN+rVV10 single point, 15 runs: from 5 s (9 atoms, 50 k-points, spin-polarised) to 49 s (18 atoms, 64 k-points, spin-polarised, light settings) on 4 vCPUs, summing to 3.1 min.", "r²SCAN+rVV10 relaxation, 4 runs (9 atoms, spin-polarised): from 8 s (3×3×3 k-mesh, 2 steps) to 23 s (50 k-points, 8 steps) on 4 vCPUs (Intel Xeon 6975P-C), summing to 59 s.", "r²SCAN+rVV10 relaxation (18 atoms, 108 k-points, spin-polarised, 3 steps): 72 s on 16 vCPUs (Intel Xeon).", "r²SCAN+rVV10 single point with band energies, 2 runs (18 atoms, spin-polarised): 5 s (18 k-points, bands at 13 k-points) and 81 s (108 k-points, bands at 89 k-points) on 16 vCPUs.", "r²SCAN+rVV10 single point with band energies (18 atoms, 108 k-points, bands at 38 k-points, spin-polarised): 4 s on one H100 GPU.", "r²SCAN+rVV10+SOC single point with band energies (18 atoms, 18 k-points, bands at 13 k-points): 3 s on one H100 GPU.", "r²SCAN+rVV10+SOC single point with band energies (18 atoms, 18 k-points, with a search for the band edges over many further k-points): 21 s on 16 vCPUs (AMD EPYC).", "Together these used 64 vCPU-minutes and 7 s of an H100."]}}